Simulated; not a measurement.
{"formula": "K2AgCl2F2", "space_group": "Cmce", "property": "refractive index and optical absorption", "method": {"name": "r²SCAN by independent particles, moved to HSE06's gap, without excitons, local fields, phonons or spin–orbit coupling", "program": "dft", "known_error": "We have no test on magnets, and in our tests on 54 other crystals with direct gaps over 1.2 eV, it missed the refractive index measured below the gap by 3% on average."}, "notes": ["The onsets share the error of HSE06's gap. We have no test on such magnets, and in our tests on 44 magnetic insulators of 3d metals HSE06 missed the measured gap by 0.7 eV on average.", "The remaining notes are on the crystal's structure and ground state.", "r²SCAN can choose the wrong magnetic order, or give one to a crystal that really has none."], "caution": "Some of these results are doubtful; see the notes after them.", "values": {"refractive_index_at_long_wavelengths": 1.88, "electronic_permittivity": 3.55, "refractive_index_at_589_nm": 2.38, "refractive_index_at_589_nm_by_polarisation": {"along a": 2.03, "along b": 2.52, "along c": 2.56}, "birefringence_at_long_wavelengths": 0.072, "birefringence_at_589_nm": 0.528, "abbe_number": null, "onset_of_direct_absorption_at_1_per_μm_eV": 2.21, "onset_above_band_gap_eV": 0.26, "onset_of_direct_absorption_at_10_per_μm_eV": 2.32, "direct_absorption_at_589_nm_per_μm": 0.26, "efficiency_of_an_ideal_solar_cell_0.5_μm_thick_by_direct_absorption_percent": 17.4}, "structure": {"cell": {"a": 15.089, "b": 6.397, "c": 6.374}, "sites": [["K", "8d", 0.3772, 0, 0], ["Ag", "4a", 0, 0, 0], ["Cl", "8d", 0.1641, 0, 0], ["F", "8f", 0, 0.2126, 0.2539]], "relaxed_in": "r²SCAN", "starting_structure": "a calculated one, made by putting other elements into a structure from the Materials Project or the Crystallography Open Database and relaxing it with the learned potential PET-OMat"}, "ground_state": {"method": "r²SCAN", "program": "dft", "energy_above_hull_meV_per_atom": 0, "magnetic_order": "antiferromagnetic", "kind_of_order_is_decided_in_this_method": false}, "notes_on_the_results": {"notes": ["Every transition is moved up by 1.30 eV, which makes the least direct gap 1.96 eV, as in HSE06. That is also its band gap, to within 0.02 eV.", "The transition across r²SCAN's least direct gap is forbidden or nearly so: its Kane energy 2|p|²/m is under 0.01 eV. No transition at that point up to 3.0 eV higher has a mean Kane energy of 1 eV.", "The polarisations' onsets lie close together: their spread, from where one reaches 1 per μm to where all do, is 0.03 eV.", "Up to 9 eV, the mean ε₂, smoothed by 0.1 eV, has peaks of 7.4 at 2.5 eV, 2.3 at 3.9 eV and 0.51 at 6.2 eV.", "Light of 589 nm lies above the direct gap, so the index there is the real part of a complex one, which we haven't tested and which can change fast with the wavelength. The mean index doesn't rise from 656 nm to 486, where it is 2.18 and 1.78, so it has no Abbe number.", "Sunlight (AM1.5G) offers 15.7 mA/cm² above the band gap of 1.95 eV, of which a film 500 nm thick on a mirror, with no reflection at its front, absorbs 11.5. With only the radiative loss of a perfect absorber with that gap, a film's efficiency would be 17.4%. That is as uncertain as the absorption near the edge.", "The shift exceeds the gap that it corrects, so the strength of the absorption near the edge is uncertain. Where that absorption is strong, the index is uncertain too, even at long wavelengths. In a magnet one shift for all transitions is crude, and those within an ion's own shell, which colour many such crystals, are missing.", "The remaining notes are on the crystal's structure and ground state.", "The magnetic order is undecided, since the lowest states are too close to rank with confidence.", "The gap depends on the order: in r²SCAN and on the same k-points, another state, with a net moment of 1.0 μB per formula unit, has a gap that is 0.07 eV narrower.", "Without a U, the gap in r²SCAN of a compound with moments on an open d shell can be several times too narrow."]}, "run_times": {"this_property": ["HSE06 single point with band energies (28 atoms, 18 k-points, bands at 12 k-points, spin-polarised): 1.9 min on 32 vCPUs (Intel Xeon).", "r²SCAN single point with independent-particle optics (28 atoms, 64 k-points, 245 bands, k·p interpolation between the k-points, spin-polarised): 2.7 min on 16 vCPUs (Intel Xeon).", "r²SCAN single point with independent-particle optics (28 atoms, 64 k-points, 1 k-point for the optics, 40 empty bands, spin-polarised): 20 s on 16 vCPUs (AMD EPYC).", "Together these used 1.8 vCPU-hours."]}}